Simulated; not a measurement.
{"material": "Pm-3n V₃Ge(100) on R-3m PtCoO₂(0001)", "family": "joints between two conductors", "design": {"substrate": "PtCoO2", "film": "V3Ge", "fit": 1}, "method": "One abrupt interface between two stoichiometric slabs in vacuum, at 0 K, with the film strained to the substrate. Indices are on the axes of each space group's standard setting. Each crystal was relaxed beforehand in r²SCAN+rVV10 in VASP. The learned potential PET-MAD ranked its faces and endings, and with D3 chose the arrangement, and but for magnetic metals and some other magnets set the film's thinning and inner displacements and each slab's far face, which DFT holds as they are. r²SCAN+rVV10 in our DFT code (PAW, 480 eV, dipole correction) relaxed up to 6 Å on each side of the interface, and the same atoms of each slab alone, for up to three pairs of endings. The values are those of the pair with the highest work of separation less the cost of its two cuts, which is the potential's less what the bare slabs gain in DFT.", "check_against_measurements": {"summary": "The works were compared with published values for 30 pairs. The 6 pairs of solid elements, whose values rest on estimated surface energies, were 0.27 J/m² off (root mean square), but the 24 of a metal on a carbide, nitride or boride, mostly measured as liquid drops and then raised by 28% (the median by which the solid metals' calculated surface energies exceed their liquids' measured surface tensions), were 1.3 J/m² too high on average, and their differences hardly beat predicting none (1.15 against 1.26 J/m²). The work functions of 41 faces, nearly all of elements, were 0.31 eV off, and 0.11 eV too low on average. Works between other compounds, and the distance, are unchecked. About a fifth of the library was added after this comparison: most of its magnets, ordered alloys and semimetals, every crystal of over 24 atoms, and those with Pr, Nd or a noble gas.", "properties": {"work of separation": {"bar": "missed, with an error in a change of 1.18 J/m², against a bar of 0.45 and 1.44 for predicting no change", "least_change_taken_as_resolved": "1.45 J/m²"}, "contact potential": {"bar": "missed, with an error in a change of 0.41 eV, against a bar of 0.30 and 0.82 for predicting no change", "least_change_taken_as_resolved": "0.45 eV"}}}, "warnings": ["V₃Ge is taken to have no magnetic order, and so has no spin here, whether or not r²SCAN would give it a moment.", "Nothing tests how far the two crystals would react in time, or whether this interface could be grown. Other faces, endings or oxygen contents can give very different values."], "substrate": {"formula": "PtCoO2", "space_group": "R-3m", "lattice_lengths_A": [2.815, 2.815, 17.819], "face": "(0001)", "cells_in_the_ending": 1, "outer_planes_before_relaxing": "Pt, O at 2.0 Å, Co at 3.0 Å", "on_the_relaxed_bare_face": "each element's outermost atom lies at a depth of 0.0 Å for Pt, 2.0 Å for O and 3.0 Å for Co", "bare_work_function_eV": 5.24}, "film": {"formula": "V3Ge", "space_group": "Pm-3n", "lattice_lengths_A": [4.73, 4.73, 4.73], "face": "(100)", "cells_in_the_ending": 1, "outer_planes_before_relaxing": "V₂Ge, V at 1.2 Å, V₂Ge at 2.4 Å", "on_the_relaxed_bare_face": "each element's outermost atom lies at a depth of 0.0 Å for Ge and 0.1 Å for V", "note": "The lattice lengths are the unstrained crystal's, and the bare levels the strained film's.", "bare_work_function_eV": 4.18}, "fit": "3 cells of V₃Ge(100) on 10 of PtCoO₂(0001), with [010] along [10-10], in 68.6 Å² and 140 atoms; the film is strained by +3.1% and −0.8% in the plane and −0.7% along its normal", "values": {"work_of_separation_J_per_m2": 6.35, "shortest_distance_across_A": 2.48, "contact_potential_eV": -1.06}, "standard_errors": {}, "definitions": {"work_of_separation_J_per_m2": "The energy to part the interface into two relaxed slabs, with the film still strained.", "shortest_distance_across_A": "The shortest distance between an atom of the substrate and one of the film.", "contact_potential_eV": "The film's work function less the substrate's, on the bare faces that join."}, "search": ["the learned potential PET-MAD, with D3's dispersion, relaxed 32 placings of 4 pairs of endings, and has a work of separation of 6.19 J/m² for this one", "PtCoO₂ ends, before relaxing and in one cell of its face, in Pt, O at 2.0 Å, Co at 3.0 Å", "V₃Ge ends, before relaxing and in one cell of its face, in V₂Ge, V at 1.2 Å, V₂Ge at 2.4 Å"], "other_endings": ["in the same DFT with V₃Ge ending in V, V₂Ge at 1.2 Å, V at 2.4 Å, which ranks 0.33 J/m² behind: contact potential −1.45 eV and work of separation 6.00 J/m², with a bare work function of 3.79 eV for V₃Ge and V–Pt nearest across (its joined cell's furthest atom, of Pt, moved 0.58 Å)"], "bonding": "shortest distance across 2.48 Å (V–Pt, the film's atom first); contacts within 1.17 times their covalent radii and 0.7 Å of both atoms' shortest: V–Pt 30.6 per nm² at 2.48–3.18 Å, Ge–Pt 13.1 per nm² at 2.50–2.90 Å", "structure": {"cell_A": [[0.0, 4.876, 0.0], [-14.077, 0.0, 0.0], [0.0, 0.0, 35.84]], "symbols": "O Co O Pt O Co O Pt O Co O Pt O Co O Pt O Co O Pt O Co O Pt O Co O Pt O Co O Pt O Co O Pt O Co O Pt O Co O Pt O Co O Pt O Co O Pt O Co O Pt O Co O Pt O Co O Pt O Co O Pt O Co O Pt O Co O Pt O Co O Pt V V V Ge V V V Ge V V V Ge V V V Ge V V V Ge V V V Ge V V V Ge V V V Ge V V V Ge V V V Ge V V V Ge V V V Ge V V V Ge V V V Ge V V V Ge", "substrate_atoms": 80, "positions_from_the_learned_potential_A": [[-9.85, 0.81, 6.84], [-11.26, 1.62, 7.71], [-12.67, 2.44, 8.71], [-12.67, 2.44, 10.68], [-12.68, 2.44, 12.67], [-9.86, 0.81, 13.62], [-11.26, 1.63, 14.57], [-11.26, 1.65, 16.76], [-11.26, 3.25, 6.84], [-12.67, 4.06, 7.71], [-14.08, 4.87, 8.71], [-0.0, 4.88, 10.68], [-0.01, 0.0, 12.68], [-11.26, 3.25, 13.62], [-12.66, 4.06, 14.57], [-12.63, 4.02, 16.69], [-7.04, 0.81, 6.84], [-8.44, 1.62, 7.71], [-9.85, 2.44, 8.71], [-9.85, 2.44, 10.68], [-9.85, 2.44, 12.67], [-7.03, 0.81, 13.65], [-8.45, 1.62, 14.57], [-8.55, 1.56, 16.67], [-8.44, 3.25, 6.84], [-9.85, 4.06, 7.71], [-11.26, 4.87, 8.71], [-11.26, 4.88, 10.68], [-11.26, 0.0, 12.67], [-8.44, 3.25, 13.63], [-9.86, 4.06, 14.57], [-9.89, 4.02, 16.69], [-4.22, 0.81, 6.84], [-5.63, 1.62, 7.71], [-7.04, 2.44, 8.71], [-7.04, 2.44, 10.68], [-7.03, 2.44, 12.68], [-4.23, 0.82, 13.66], [-5.64, 1.64, 14.63], [-5.75, 1.68, 16.82], [-5.63, 3.25, 6.84], [-7.04, 4.06, 7.71], [-8.44, 4.87, 8.71], [-8.45, 4.88, 10.68], [-8.44, 0.0, 12.68], [-5.64, 3.25, 13.65], [-7.04, 4.06, 14.62], [-7.0, 4.05, 16.85], [-1.41, 0.81, 6.84], [-2.81, 1.62, 7.71], [-4.22, 2.44, 8.71], [-4.22, 2.44, 10.68], [-4.22, 2.44, 12.69], [-1.42, 0.81, 13.65], [-2.81, 1.64, 14.63], [-2.7, 1.68, 16.82], [-2.81, 3.25, 6.84], [-4.22, 4.06, 7.71], [-5.63, 4.87, 8.71], [-5.63, 4.88, 10.68], [-5.63, 0.01, 12.69], [-2.82, 3.25, 13.65], [-4.22, 4.07, 14.59], [-4.23, 4.16, 16.69], [-12.67, 0.81, 6.84], [-14.08, 1.62, 7.71], [-1.41, 2.44, 8.71], [-1.41, 2.44, 10.68], [-1.41, 2.44, 12.68], [-12.67, 0.81, 13.62], [-14.07, 1.62, 14.57], [-13.98, 1.56, 16.67], [-14.07, 3.25, 6.84], [-1.41, 4.06, 7.71], [-2.81, 4.87, 8.71], [-2.82, 4.88, 10.68], [-2.82, 0.01, 12.69], [-0.01, 3.25, 13.63], [-1.41, 4.06, 14.62], [-1.45, 4.05, 16.85], [-1.88, 2.9, 29.0], [-3.0, 0.46, 27.88], [-0.76, 0.46, 27.88], [-4.23, 2.9, 28.05], [-1.88, 2.9, 26.88], [-4.23, 4.13, 25.62], [-4.23, 1.67, 25.62], [-1.88, 0.46, 25.56], [-1.88, 2.9, 24.46], [-3.08, 0.44, 23.3], [-0.67, 0.46, 23.29], [-4.23, 2.88, 23.29], [-1.88, 2.88, 22.08], [-4.23, 4.04, 20.95], [-4.23, 1.59, 21.0], [-1.89, 0.44, 21.03], [-1.91, 2.86, 19.65], [-3.08, 0.2, 18.81], [-0.75, 0.61, 18.8], [-4.23, 2.64, 18.65], [-11.27, 2.9, 29.0], [-12.38, 0.46, 27.88], [-10.15, 0.46, 27.88], [-13.61, 2.9, 28.05], [-11.27, 2.9, 26.88], [-13.61, 4.13, 25.62], [-13.61, 1.67, 25.62], [-11.27, 0.46, 25.56], [-11.26, 2.9, 24.46], [-12.45, 0.47, 23.26], [-10.08, 0.47, 23.26], [-13.6, 2.91, 23.28], [-11.26, 2.93, 22.02], [-13.6, 4.17, 20.97], [-13.61, 1.71, 20.93], [-11.27, 0.5, 20.96], [-11.27, 3.01, 19.49], [-12.49, 0.6, 18.74], [-10.04, 0.6, 18.74], [-13.69, 3.03, 18.68], [-6.58, 2.9, 29.0], [-7.69, 0.46, 27.88], [-5.46, 0.46, 27.88], [-8.92, 2.9, 28.05], [-6.57, 2.9, 26.88], [-8.92, 4.13, 25.62], [-8.92, 1.67, 25.62], [-6.57, 0.46, 25.56], [-6.57, 2.9, 24.46], [-7.79, 0.46, 23.29], [-5.37, 0.44, 23.29], [-8.93, 2.9, 23.28], [-6.58, 2.88, 22.08], [-8.93, 4.17, 20.97], [-8.92, 1.71, 20.93], [-6.57, 0.44, 21.03], [-6.54, 2.86, 19.65], [-7.7, 0.61, 18.79], [-5.37, 0.2, 18.81], [-8.84, 3.03, 18.68]], "relaxed_positions_A": [[-9.85, 0.81, 6.84], [-11.26, 1.62, 7.71], [-12.67, 2.44, 8.71], [-12.67, 2.44, 10.68], [-12.68, 2.44, 12.67], [-9.86, 0.81, 13.64], [-11.26, 1.62, 14.61], [-11.26, 1.65, 16.81], [-11.26, 3.25, 6.84], [-12.67, 4.06, 7.71], [-14.08, 4.87, 8.71], [-0.0, 4.88, 10.68], [-0.01, 0.0, 12.68], [-11.26, 3.25, 13.63], [-12.66, 4.06, 14.59], [-12.66, 4.03, 16.71], [-7.04, 0.81, 6.84], [-8.44, 1.62, 7.71], [-9.85, 2.44, 8.71], [-9.85, 2.44, 10.68], [-9.85, 2.44, 12.68], [-7.04, 0.81, 13.65], [-8.45, 1.62, 14.59], [-8.5, 1.61, 16.7], [-8.44, 3.25, 6.84], [-9.85, 4.06, 7.71], [-11.26, 4.87, 8.71], [-11.26, 4.88, 10.68], [-11.26, 0.0, 12.67], [-8.44, 3.25, 13.64], [-9.87, 4.06, 14.59], [-9.86, 4.03, 16.71], [-4.22, 0.81, 6.84], [-5.63, 1.62, 7.71], [-7.04, 2.44, 8.71], [-7.04, 2.44, 10.68], [-7.03, 2.44, 12.68], [-4.22, 0.82, 13.66], [-5.64, 1.63, 14.63], [-5.68, 1.69, 16.81], [-5.63, 3.25, 6.84], [-7.04, 4.06, 7.71], [-8.44, 4.87, 8.71], [-8.45, 4.88, 10.68], [-8.44, 0.0, 12.68], [-5.63, 3.26, 13.66], [-7.04, 4.06, 14.63], [-7.02, 4.06, 16.84], [-1.41, 0.81, 6.84], [-2.81, 1.62, 7.71], [-4.22, 2.44, 8.71], [-4.22, 2.44, 10.68], [-4.23, 2.44, 12.69], [-1.41, 0.81, 13.65], [-2.81, 1.63, 14.63], [-2.77, 1.69, 16.81], [-2.81, 3.25, 6.84], [-4.22, 4.06, 7.71], [-5.63, 4.87, 8.71], [-5.63, 4.88, 10.68], [-5.63, 0.01, 12.69], [-2.82, 3.26, 13.66], [-4.22, 4.07, 14.6], [-4.23, 4.15, 16.72], [-12.67, 0.81, 6.84], [-14.08, 1.62, 7.71], [-1.41, 2.44, 8.71], [-1.41, 2.44, 10.68], [-1.42, 2.44, 12.68], [-12.67, 0.81, 13.64], [-14.08, 1.62, 14.59], [-14.03, 1.61, 16.7], [-14.07, 3.25, 6.84], [-1.41, 4.06, 7.71], [-2.81, 4.87, 8.71], [-2.82, 4.88, 10.68], [-2.82, 0.01, 12.69], [-0.01, 3.25, 13.64], [-1.41, 4.06, 14.63], [-1.43, 4.06, 16.84], [-1.88, 2.89, 29.08], [-3.0, 0.45, 27.96], [-0.76, 0.45, 27.96], [-4.23, 2.89, 28.14], [-1.88, 2.89, 26.97], [-4.23, 4.11, 25.7], [-4.23, 1.66, 25.7], [-1.88, 0.45, 25.64], [-1.88, 2.88, 24.54], [-3.08, 0.43, 23.37], [-0.68, 0.46, 23.37], [-4.23, 2.86, 23.36], [-1.88, 2.87, 22.16], [-4.23, 4.03, 20.99], [-4.23, 1.58, 21.02], [-1.88, 0.43, 21.09], [-1.89, 2.83, 19.69], [-3.08, 0.26, 18.84], [-0.71, 0.55, 18.83], [-4.23, 2.69, 18.75], [-11.27, 2.89, 29.08], [-12.38, 0.45, 27.96], [-10.15, 0.45, 27.96], [-13.61, 2.89, 28.14], [-11.27, 2.89, 26.97], [-13.61, 4.11, 25.7], [-13.61, 1.66, 25.7], [-11.27, 0.45, 25.64], [-11.26, 2.88, 24.54], [-12.46, 0.46, 23.35], [-10.07, 0.46, 23.35], [-13.61, 2.9, 23.36], [-11.26, 2.92, 22.12], [-13.59, 4.14, 21.01], [-13.62, 1.7, 21.0], [-11.26, 0.5, 21.05], [-11.26, 3.01, 19.68], [-12.46, 0.5, 18.79], [-10.07, 0.5, 18.79], [-13.64, 2.97, 18.76], [-6.58, 2.89, 29.08], [-7.69, 0.45, 27.96], [-5.46, 0.45, 27.96], [-8.92, 2.89, 28.14], [-6.57, 2.89, 26.97], [-8.92, 4.11, 25.7], [-8.92, 1.66, 25.7], [-6.57, 0.45, 25.64], [-6.57, 2.88, 24.54], [-7.78, 0.46, 23.37], [-5.37, 0.43, 23.37], [-8.92, 2.9, 23.36], [-6.58, 2.87, 22.16], [-8.94, 4.14, 21.01], [-8.91, 1.7, 20.99], [-6.58, 0.43, 21.09], [-6.56, 2.83, 19.69], [-7.74, 0.55, 18.83], [-5.37, 0.26, 18.84], [-8.89, 2.97, 18.76]], "largest_force_eV_per_A": 0.044}, "run_times": ["structure search with the learned potential PET-MAD and D3 (140 atoms): 329 s on 16 vCPUs (AMD EPYC).", "r²SCAN+rVV10 relaxation of a slab in our DFT code, 5 runs (60 to 140 atoms): 110 to 821 s each on 16 vCPUs (Intel Xeon).", "r²SCAN+rVV10 single point of a slab in our DFT code, 5 runs (60 to 140 atoms): 43 to 482 s each on 16 vCPUs (Intel Xeon)."]}